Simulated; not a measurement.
{"formula": "CrPd4PtP", "space_group": "P4/mmm", "property": "optical response and colour of a metal", "method": {"name": "r²SCAN", "program": "dft", "known_error": "In our tests on 21 metals, its reflectance near 633 nm missed the measured one by 4 percentage points in the median, but by 19 to 28 in copper, TiN and AuAl₂, and in an earlier test by 38 in VN."}, "notes": ["The spectrum is that of independent particles, without local fields or spin–orbit coupling. The free electrons' damping isn't calculated, but taken as 0.1 eV. The transitions between bands are smeared by 0.1 eV, and their lifetimes, which would smooth peaks and dips, are left out.", "A reflectance is a flat surface's at normal incidence, and the colour is that of its mirror reflection in daylight. They and ε are means over polarisations. The film is free-standing and has that mean ε, and the sunlight is AM1.5G. The sphere is far smaller than the wavelength, and a value for a range is a mean over photon energy.", "These are the figures of the magnetic order that is given, and can change much with that order. The plasma energy and colour can be far off if the moments are false.", "The lowest plasmon is taken as the first energy at which ε₁ rises through zero with an ε₂ under 2, or under 5 if that zero is sharp.", "The remaining notes are on the crystal's structure and ground state.", "r²SCAN puts the magnetic metals Cr, Fe and Co too low in energy beside many of their compounds, so one that has been made can seem unstable, most of all where that element is among its competing phases.", "r²SCAN can give a metal moments that are too large, or that the real one lacks, and can choose the wrong order."], "structure": {"cell": {"a": 3.889, "c": 6.898}, "sites": [["Cr", "1a", 0, 0, 0], ["Pd", "4i", 0, 0.5, 0.2947], ["Pt", "1c", 0.5, 0.5, 0], ["P", "1d", 0.5, 0.5, 0.5]], "relaxed_in": "r²SCAN", "starting_structure": "a calculated one from the Open Quantum Materials Database"}, "values": {"unscreened_plasma_energy_of_free_electrons_eV": 4.13, "least_unscreened_plasma_energy_over_polarisations_eV": 3.87, "polarisation_of_plasmon_and_onset": "none, as they are those of the mean ε", "lowest_plasmon_eV": null, "interband_onset_eV": null, "reflectance_percent": {"450 nm": 55, "550 nm": 60, "633 nm": 60, "650 nm": 59}, "permittivity_at_633_nm": {"ε1": -0.69, "ε2": 29}, "interband_ε2": {"0.5 eV": 56, "0.75 eV": 42, "1 eV": 30, "1.25 eV": 27, "1.5 eV": 28, "2 eV": 28, "3 eV": 15, "5 eV": 6.9}, "plasmonic_quality_−ε1/ε2_at_633_nm": 0.02, "colour_CIELAB": {"L*": 82, "a*": -1, "b*": 4, "C*": 4}, "sunlight_absorbed_by_an_opaque_piece_percent": 40, "daylight_through_a_10_nm_film_percent": 18, "width_of_hyperbolic_range_eV": 0.0, "absorption_of_a_small_sphere_in_water_um2_per_um3": {"400 to 700 nm": 14, "700 to 1350 nm": 4.8}, "mean_interband_ε2_from_800_to_2500_nm": 35}, "ground_state": {"method": "r²SCAN", "program": "dft", "energy_above_hull_meV_per_atom": 31, "magnetic_order": "ferromagnetic"}, "notes_on_the_results": {"notes": ["The free electrons' plasma energy is 4.13 eV (4.3 across c and 3.9 along c). The mean ε₁ first rises through zero at 1.12 eV, but with an ε₂ of 29 that is too damped to count as a plasmon. The mean ε has no plasmon up to 24 eV.", "The mean ε₂ of the transitions between bands is already over 1 at 0.3 eV, the lowest energy that is looked at, so no onset is given.", "At 633 nm, by axis, ε is −2.6 + 29i across c and 3.2 + 29i along c. Depending on the polarisation, it reflects 61% across c and 58% along c, a contrast of 3 points.", "The absorption of a small sphere of it in water has no strong, clear peak between 0.5 and 5 eV, but rises to 72 μm² per μm³ by 5 eV. The sphere's plasmon needs ε₁ near −3.5 and a small ε₂.", "From 1.90 eV to 2.25 eV, ε₁ is negative for one polarisation and positive for another, and that is the widest of several such stretches. But to count as hyperbolic it has to be larger in size than ε₂ in both, and no such range is 0.05 eV wide. Within that stretch it comes nearest at 1.97 eV, where ε is −3.0 + 28i across c and 2.9 + 29i along c."]}, "run_times": {"this_property": ["r²SCAN single point with independent-particle optics (7 atoms, 1,024 k-points, 121 bands, k·p interpolation between the k-points, spin-polarised): 3.3 min on 4 vCPUs (AMD EPYC)."]}}